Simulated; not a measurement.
{"subject": "Segregation of Cl to the coincidence interface of Ir(111) with N-terminated TiN(111)", "series": ["Guests at the coincidence interface of Ir(111) with N-terminated TiN(111), in which the guest changes", "Cl at the interfaces of Ir (fcc), in which the other material or the faces that meet changes"], "method": "Plane-wave PAW r²SCAN, at a cutoff of 570 eV, with no spin–orbit coupling, zero-point energy or entropy. The periodic cell has 184 sites and one guest for every 1.02 nm² of the interface, 10.9 Å from its images. Its size is fixed, and its second interface, whose atoms are held, is 12.8 Å away across the Ir. The learned potential PET-MAD proposed forms at the interface from 106 starts. r²SCAN relaxed 8 of those forms, mostly the likeliest to be lowest. The perfect crystal, in a cell of 108 sites, was searched likewise. The starts had the guest both on sites and in holes, and an atom that it replaces goes to the perfect crystal. A guest beside a vacancy wasn't tried, and a large one may lie lower there. Nor was it tried on the sites of the TiN or inside that, where it may lie lower. Relaxations ran to 0.015 eV/Å, looser than the program's default, on 4 k-points with a Gaussian smearing of 0.25 eV. Each energy is a single point on 25 k-points, at a smearing of 0.15 eV, with a search for lower electronic states, extrapolated to no smearing. In those the program solves a few k-points and interpolates to the rest, which isn't its default, and the search's trials take a coarser mesh. The other cells' meshes are about as dense. The other methods are such single points on r²SCAN's lowest structures, scaled to their own volume of Ir: PBEsol (480 eV, lengths × 0.9959) and RPBE (480 eV, lengths × 1.011). Neighbours are an element's atoms up to 1.25 times as far as its nearest. A segregation energy is a form's energy less that of the guest's lowest form in the perfect crystal, so a negative one means that the interface binds it. Whether the guest would dissolve or precipitate isn't tested.", "known_errors": "In our tests on 6 cases at interfaces, twice the area moved the lowest segregation energy by 0.04 eV on average (8% of the mean size, and at most 0.11 eV), and the change in the work of separation by 0.07 eV on average (8% of the mean size, and at most 0.18 eV). Harder searches on other potentials found a form over 0.05 eV lower, in the bulk or at the interface, in none of 20 random cases, and on the faces in 4 of 20. None of those tests had a compound wire or SiO2. ", "lab_check": "Too few measurements could be compared to pass or fail our segregation energies at interfaces. Against the only one, a loosely measured enthalpy at Al's interface with Al₂O₃, r²SCAN bound the guest too weakly, by 57% of the measured size.", "clean_interface": {"method": "r²SCAN", "surface_cells_of_wire_and_partner": [16, 13], "angle_between_their_shortest_lattice_vectors_deg": 13.9, "wire_strain_percent": 0, "partner_principal_strains_percent": [0.8, 0.8], "wire_thickness_A": 12.8, "partner_thickness_A": 8.9, "wire_atoms_in_a_full_layer": 16, "wire_atoms_added_at_the_interface": -3, "wires_outer_layers": [{"atoms": 13, "spacing_from_the_partners_first_layer_A": 1.87}], "pairs_across_the_interface": {"Ir-N": {"shortest_A": 1.98, "within_2.54_A": {"pairs_per_nm2": 12.7, "mean_A": 2.0}}, "Ir-Ti": {"shortest_A": 2.95, "within_3.61_A": {"pairs_per_nm2": 29.3, "mean_A": 3.27}}}, "work_of_separation_J_m2": 2.52, "parted_face": "The faces keep the interface's own arrangement or number of atoms, so they aren't both perfect.", "work_of_adhesion_against_a_perfect_face_J_m2": 1.86, "work_of_parting_one_layer_within_the_wire_J_m2": 4.74, "found_by": "learned potentials' searches over translations and the number of the wire's atoms, with the lowest forms relaxed in r²SCAN. The orientation and termination were chosen, and the interface was kept sharp."}, "in_the_perfect_crystal": [{"form": "in place of Ir", "r²SCAN": {"site_without_the_guest": {"neighbours": "12 Ir at a mean 2.72 Å", "Voronoi_volume_A3": 14.2}, "guest_off_that_site_A": 0.6, "guest_to_neighbours_A": {"Ir": [2.34, 2.34, 2.34, 2.84, 2.84, 2.84, 2.84, 2.84, 2.84]}, "guest_Voronoi_volume_A3": 14.7, "largest_move_of_the_host_A": 0.09, "guest_Bader_charge_e": -0.31}}], "at_the_interface": [{"form": "in place of Ir, 1.0 Å from the plane", "such_places_per_nm2": 0.98, "r²SCAN": {"site_without_the_guest": {"neighbours": "1 N at a mean 2.04 Å and 6 Ir at a mean 2.70 Å", "Voronoi_volume_A3": 15.8}, "guest_off_that_site_A": 1.27, "guest_to_neighbours_A": {"Ir": [2.23], "N": [2.26]}, "guest_Voronoi_volume_A3": 20.8, "largest_move_of_the_host_A": 0.45, "guest_Bader_charge_e": -0.34, "segregation_energy_eV": -3.97}}, {"form": "in place of Ir, 1.0 Å from the plane", "such_places_per_nm2": 0.98, "r²SCAN": {"site_without_the_guest": {"neighbours": "1 N at a mean 2.01 Å and 7 Ir at a mean 2.72 Å", "Voronoi_volume_A3": 15.1}, "guest_off_that_site_A": 1.0, "guest_to_neighbours_A": {"Ir": [2.26, 2.32], "N": [2.34]}, "guest_Voronoi_volume_A3": 17.7, "largest_move_of_the_host_A": 0.28, "guest_Bader_charge_e": -0.3, "segregation_energy_eV": -3.3}}, {"form": "interstitial, 1.1 Å from the plane", "such_places_per_nm2": 0.98, "r²SCAN": {"nearest_site_of_the_clean_cell_A": 2.16, "guest_to_neighbours_A": {"Ir": [2.3, 2.31, 2.42, 2.84], "N": [2.62, 2.7, 2.93]}, "guest_Voronoi_volume_A3": 16.3, "largest_move_of_the_host_A": 1.79, "guest_Bader_charge_e": -0.34, "segregation_energy_eV": -3.11}}, {"form": "interstitial, 1.1 Å from the plane", "such_places_per_nm2": 0.98, "r²SCAN": {"nearest_site_of_the_clean_cell_A": 2.28, "guest_to_neighbours_A": {"Ir": [2.35, 2.35, 2.4, 2.62], "N": [2.54, 2.83, 3.08]}, "guest_Voronoi_volume_A3": 15.9, "largest_move_of_the_host_A": 0.21, "guest_Bader_charge_e": -0.34, "segregation_energy_eV": -3.06}}, {"form": "in place of Ir, 1.2 Å from the plane", "such_places_per_nm2": 0.98, "r²SCAN": {"site_without_the_guest": {"neighbours": "1 N at a mean 1.98 Å and 7 Ir at a mean 2.71 Å", "Voronoi_volume_A3": 15.8}, "guest_off_that_site_A": 1.05, "guest_to_neighbours_A": {"Ir": [2.33, 2.35, 2.91], "N": [2.53, 2.94, 3.08], "Ti": [3.09]}, "guest_Voronoi_volume_A3": 18.6, "largest_move_of_the_host_A": 0.22, "guest_Bader_charge_e": -0.3, "segregation_energy_eV": -2.99}}, {"form": "in place of Ir, 1.0 Å from the plane", "such_places_per_nm2": 0.98, "r²SCAN": {"site_without_the_guest": {"neighbours": "1 N at a mean 2.00 Å and 7 Ir at a mean 2.71 Å", "Voronoi_volume_A3": 15.2}, "guest_off_that_site_A": 0.94, "guest_to_neighbours_A": {"Ir": [2.26, 2.31], "N": [2.34]}, "guest_Voronoi_volume_A3": 17.9, "largest_move_of_the_host_A": 0.26, "guest_Bader_charge_e": -0.3, "segregation_energy_eV": -2.98}}, {"form": "off its site, 1.8 Å from the plane, with one Ir site (the roomiest) left empty 1.6 Å away", "such_places_per_nm2": 0.98, "r²SCAN": {"site_without_the_guest": {"neighbours": "10 Ir at a mean 2.68 Å", "Voronoi_volume_A3": 15.8}, "guest_off_that_site_A": 1.56, "guest_to_neighbours_A": {"Ir": [2.25, 2.48, 2.52, 2.55], "N": [2.84, 3.43]}, "guest_Voronoi_volume_A3": 19.1, "largest_move_of_the_host_A": 0.12, "guest_Bader_charge_e": -0.35, "segregation_energy_eV": -2.89}}], "lowest_form": {"segregation_energy_eV": {"r²SCAN": -3.97, "PBEsol": -3.61, "RPBE": -3.78}, "agreement": "The methods agree on the sign. In r²SCAN, PBEsol and RPBE the interface binds the guest. They span 0.36 eV, or 9% of the largest."}, "cohesion": {"method": "The cell is parted between its two materials by 13 Å of vacuum, with a dipole correction, and relaxed. The change in the work of separation is the guest's energy on the faces less that in its lowest form at the interface (Rice and Wang's measure), so a positive one strengthens it and a negative one embrittles it. This is ideal brittle parting, with no plasticity, and it matters only as far as the guest gathers there. r²SCAN relaxed 7 forms on the faces, all but one from the potential. Some places that would also draw an added Ir atom out of the perfect crystal aren't counted for an added guest. The two materials stay joined at the cell's second interface.", "lab_check": "This sort missed its lab check, of the sign of a guest's effect on adhesion. With the guest in the lowest form that counted on either face, r²SCAN (in some cases r²SCAN+rVV10) had the right sign in 12 of 13 cases where it lowers a measured adhesion, and in 6 of 11 where it raises one (3 of 11 before we found values on oxides' faces unsound, and stopped counting them). With the guest kept on the wire's face those were 9 of 13 and 9 of 11. Most of the measurements are loose, and a bare face can be far more reactive than a real one.", "with_the_guest_on_the_face_of_the_wire": {"form": "added, 1.9 Å beyond the outermost plane of the face of Ir", "r²SCAN": {"guest_to_neighbours_A": {"Ir": [2.36, 2.36]}, "largest_move_of_the_host_A": 0.08, "guest_Bader_charge_e": -0.39, "change_in_work_function_eV": 0.0, "segregation_energy_eV": -7.06}, "change_in_work_of_separation_eV_per_guest": {"r²SCAN": -3.09, "PBEsol": -3.15, "RPBE": -2.95}, "at_this_coverage": {"r²SCAN": {"J_m2": -0.48, "percent_of_the_clean_work": -19.2}}, "agreement": "The methods agree on the sign. In r²SCAN, PBEsol and RPBE it lowers the work of separation of the interface. They span 0.20 eV, or 6% of the largest."}, "with_the_guest_on_the_face_of_the_other_material": {"form": "added, on an atom of Ti that has come out through the N layer of the face of TiN", "r²SCAN": {"guest_to_neighbours_A": {"Ti": [2.2]}, "largest_move_of_the_host_A": 1.57, "guest_Bader_charge_e": -0.56, "change_in_work_function_eV": 0.12, "segregation_energy_eV": -6.39}, "change_in_work_of_separation_eV_per_guest": {"r²SCAN": -2.42, "PBEsol": -1.92, "RPBE": -2.53}, "at_this_coverage": {"r²SCAN": {"J_m2": -0.38, "percent_of_the_clean_work": -15.0}}, "agreement": "The methods agree on the sign. In r²SCAN, PBEsol and RPBE it lowers the work of this parting, which isn't the easiest. They span 0.61 eV, or 24% of the largest."}}, "structure": {"about": "The lowest form at the interface, relaxed in r²SCAN, in Å, from the guest outwards. The interface is normal to z.", "cell": [[10.875, 0.0, 0.0], [-5.437, 9.418, 0.0], [0.025, 1.084, 21.751]], "atoms": "Cl 0.00 0.00 0.00; Ir -0.04 -0.03 -2.23; N -0.09 -0.08 2.25; Ir 2.81 1.33 0.08; Ir -2.68 1.74 0.07; Ir -0.30 -3.22 0.08; Ti 1.13 1.19 2.93; Ir 1.34 2.26 -2.11; Ir 1.25 -2.38 -2.10; Ir 2.70 -0.07 -2.10; Ir -2.71 0.01 -2.10; Ti 0.40 -1.77 2.92; Ir -1.38 2.35 -2.10; Ti -1.79 0.35 2.93; Ir -1.44 -2.39 -2.08; N 2.80 0.72 1.98; N 0.78 2.85 1.92; N -2.21 2.03 1.98; N 2.03 -2.28 1.92; N -0.85 -2.97 1.98; N -3.05 -0.79 1.93; Ir 1.20 3.61 0.08; Ir 2.48 -2.97 0.08; Ir -3.85 -0.79 0.07; Ir 4.27 -1.02 0.08; Ir -1.38 4.18 0.07; Ti 3.24 -1.01 2.85; Ti -0.93 3.29 2.86; Ir -3.07 -3.32 0.08; Ti -2.57 -2.50 2.85; Ir 1.34 0.75 -4.33; N -0.51 1.65 4.27; N 1.62 -0.58 4.27; Ir -1.40 0.77 -4.33; Ir -0.05 -1.62 -4.33; N -1.38 -1.31 4.27; Ir 4.06 2.28 -2.09; Ir 4.02 -2.41 -2.09; Ir -4.10 2.35 -2.10; Ir -0.09 -4.75 -2.10; Ir -0.02 3.10 -4.30; Ir 2.67 -1.61 -4.30; Ir -2.75 -1.60 -4.30; Ti 4.06 1.88 2.96; Ti 2.00 4.08 2.89; Ti -0.08 -0.08 5.43; N 2.42 2.35 4.28; N 4.89 -1.54 1.91; Ti -3.85 2.53 2.95; Ti 2.47 -3.96 2.89; N 0.75 -3.47 4.27; Ti -4.73 -0.35 2.89; N -3.46 0.88 4.27; Ir -5.38 1.49 0.07; N -5.15 1.39 2.05; Ir -4.16 3.99 0.07; Ir 2.67 -4.70 -2.09; Ir -5.44 -0.06 -2.09; Ir 2.69 3.10 -4.31; Ir 4.06 0.74 -4.30; Ir -2.75 3.12 -4.31; Ir 1.30 -3.95 -4.31; Ir -4.10 0.76 -4.31; Ir -1.41 -3.96 -4.31; Ti 2.83 0.61 5.46; N 0.33 4.51 4.22; Ti 0.75 2.86 5.44; N 4.50 0.16 4.26; Ti -2.14 2.11 5.44; Ti 2.02 -2.31 5.43; N 3.67 -2.75 4.22; N -2.59 3.78 4.25; Ti -0.95 -2.98 5.42; Ti -3.06 -0.81 5.41; N -4.25 4.23 2.05; N -2.19 -4.18 4.25; N 4.14 -4.45 1.90; Ir 1.33 -0.82 -6.52; Ir -0.02 1.55 -6.53; Ir -1.40 -0.81 -6.52; N 1.16 1.11 6.62; N -1.76 0.40 6.60; N 0.32 -1.79 6.59; Ti 5.35 -3.21 2.93; Ir 5.40 -1.61 -4.30; Ir 4.04 -3.95 -4.30; Ir 2.70 1.54 -6.53; Ir -0.05 -3.17 -6.54; Ir -2.75 1.55 -6.55; Ir 6.74 -2.38 -2.09; N 3.26 -1.07 6.64; Ti 4.89 -1.55 5.44; N -0.93 3.30 6.65; Ti -1.34 4.98 5.44; Ir 5.41 -4.74 -2.09; N -2.63 -2.49 6.60; Ti -5.13 1.38 5.48; Ir -5.47 3.10 -4.32; N -5.54 3.06 4.30; Ir 4.04 -0.83 -6.52; Ir -1.38 3.90 -6.54; Ir 1.34 3.90 -6.54; Ir 2.68 -3.17 -6.54; Ir -2.76 -3.16 -6.53; Ir -4.12 -0.82 -6.53; Ir -6.94 3.80 0.08; N 1.97 4.03 6.64; N 4.08 1.85 6.68; N 6.58 -2.00 4.22; N -3.85 2.58 6.65; Ti -0.48 1.56 7.94; N 2.42 -3.96 6.65; Ti 1.60 -0.67 7.93; Ti -1.37 -1.29 7.91; Ti -4.25 4.24 5.47; Ti -5.89 4.76 2.95; N -4.71 -0.32 6.63; N 7.03 -3.65 1.90; N -7.17 3.58 2.05; Ir -4.10 3.90 -6.52; Ir -5.47 1.53 -6.50; Ti 2.39 2.24 8.02; Ti -3.39 0.96 7.96; Ti 0.67 -3.48 7.97; Ir -0.05 -0.01 -8.75; N -0.08 -0.16 8.83; Ir 6.75 -3.96 -4.31; Ir 5.40 -3.17 -6.54; Ir 2.65 0.00 -8.71; N 5.33 -3.23 6.65; Ti 0.29 4.47 7.95; Ir -1.39 2.31 -8.72; Ir 1.31 -2.35 -8.75; Ir 1.34 2.36 -8.75; Ir -2.77 -0.06 -8.75; Ti 3.68 -2.77 7.94; Ir -1.39 -2.38 -8.76; Ti -2.62 3.80 7.95; Ti 4.56 0.17 8.02; Ti -2.30 -4.17 7.95; N -2.99 -0.76 8.84; N 2.82 0.51 8.91; N -1.02 -2.97 8.83; N -2.11 2.10 8.90; N 0.75 2.76 8.95; N 1.95 -2.35 8.89; Ti 6.98 -3.67 5.43; Ir 8.07 -4.77 -2.09; Ti -7.22 3.55 5.48; Ir 4.01 -2.40 -8.75; Ir -4.08 2.31 -8.75; Ir 0.00 -4.72 -8.75; Ir -4.11 -2.41 -8.75; N -5.96 4.74 6.63; Ir -6.83 3.90 -6.51; N 3.54 3.58 8.92; Ti -5.61 3.10 8.04; Ir 2.69 -4.73 -8.73; Ir -5.48 -0.07 -8.71; Ir -2.70 -4.73 -8.75; N 4.93 -1.51 8.96; N -5.03 1.42 8.92; N -1.36 4.98 9.11; Ti 6.60 -1.97 7.97; N -4.33 4.26 8.94; Ir -0.03 -0.44 10.81; Ir 1.30 1.98 10.79; Ir -1.48 1.86 10.81; Ir 2.66 -0.34 10.81; Ir -2.76 -0.57 10.82; Ir 1.43 -2.76 10.81; Ir -1.28 -2.87 10.82; Ir -6.77 2.35 -8.71; Ir 5.43 -4.74 -8.73; Ir 4.06 0.77 -10.78; Ir -0.01 4.22 10.86; Ir -4.19 1.72 10.81; N 6.94 -3.65 8.90; Ir 4.08 -2.88 10.85; Ir 2.89 4.17 10.81; Ir -2.69 4.21 10.86; Ir 5.36 -0.62 10.79; Ir -5.28 4.20 10.79; Ir 6.85 -2.97 10.81"}, "run_times": ["relaxations with the learned potential PET-MAD, which propose the guest's sites, 3 runs (108 to 184 atoms): 163 to 1,456 s each on 16 vCPUs (AMD EPYC).", "r²SCAN relaxation, 3 runs (108 to 109 atoms): 135 to 346 s each on 8 vCPUs (AMD EPYC).", "r²SCAN single point, with a search for lower electronic states, in the DFT code, 2 runs (108 to 184 atoms): 302 to 1,855 s each on 16 vCPUs (AMD EPYC).", "r²SCAN single point, with a search for lower electronic states, in the DFT code, 3 runs (108 to 185 atoms): 48 to 111 s each on one H100.", "PBEsol stresses of the perfect crystal, for its lattice, in the DFT code (1 atoms): 5 s on 16 vCPUs (AMD EPYC).", "PBEsol single point, with a search for lower electronic states, in the DFT code, 6 runs (108 to 184 atoms): 21 to 62 s each on one H200.", "RPBE stresses of the perfect crystal, for its lattice, in the DFT code (1 atoms): 5 s on 16 vCPUs (AMD EPYC).", "RPBE single point, with a search for lower electronic states, in the DFT code, 6 runs (108 to 184 atoms): 21 to 40 s each on one H200.", "r²SCAN relaxation, 2 runs (184 atoms): 456 to 675 s each on 16 vCPUs (AMD EPYC).", "r²SCAN relaxation, 15 runs (184 to 185 atoms): 16 to 27 s each on one H200.", "r²SCAN single point, with a search for lower electronic states, in the DFT code, 9 runs (184 to 185 atoms): 52 to 96 s each on one H200.", "r²SCAN relaxation, 4 runs (184 to 185 atoms): 24 to 30 s each on one H100.", "PBEsol single point, with a search for lower electronic states, in the DFT code (185 atoms): 44 s on one H100.", "RPBE single point, with a search for lower electronic states, in the DFT code (185 atoms): 43 s on one H100.", "PBEsol single point, with a search for lower electronic states, in the DFT code (185 atoms): 672 s on 32 vCPUs (Intel Xeon).", "RPBE single point, with a search for lower electronic states, in the DFT code (185 atoms): 1,102 s on 32 vCPUs (Intel Xeon)."]}